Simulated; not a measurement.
{"formula": "ScGe", "space_group": "Cmcm", "property": "orbital make-up of the electronic states", "method": {"name": "r²SCAN, with Löwdin's projections of the states", "program": "our DFT code", "known_error": "In our tests on 61 crystals, our DFT code and VASP agreed within 0.05 eV on a centre and 1 point on a share nine times in ten, but another choice of orbitals often changes a share by 10 to 60% of itself, and typically moves a centre by 0.1 eV, or by 0.3 for an early metal's d and 0.7 for a metal's p."}, "notes": ["Our DFT code projects the states on free atoms' orbitals, made orthogonal by Löwdin's method, and our own script averages over energy, so counts and shares are approximate.", "A shell's centre is the mean energy of the middle 80% of its filled states, over all its element's atoms, and its marks are the means around their 10% and 90% points. Its count includes its share of the bonds, so a formally empty shell has one too.", "Energies are from the Fermi level, and states are counted down to −17 eV. A shell may have gaps between its marks, so its centre is a mean and needn't be a level. Weight in a distant band can pull a mark far out, and the centre too.", "Densities of states are of both spins, and are converged to about 5%, except beside narrow peaks and in dips. Those at the Fermi level are averaged over about 0.1 eV, so beside a steep edge they take in its tail.", "The rest of the states lies in shells that aren't named, such as most elements' outer s, or in no orbital, as between the atoms. Most metals' empty p shells aren't projected on, so their neighbours' counts and shares take in part of that weight.", "The d shell of Sc is wide enough to take in part of the neighbours' states, so its weight in the filled states and at the Fermi level can be too high."], "values": {"filled_shells": {"Sc 3d": {"electrons_per_atom": 1.9, "centre_eV": -1.85, "lower_mark_eV": -6.2, "upper_mark_eV": -0.3}, "Ge 4s": {"electrons_per_atom": 1.4, "centre_eV": -9.0, "lower_mark_eV": -11.2, "upper_mark_eV": -5.5}, "Ge 4p": {"electrons_per_atom": 3.1, "centre_eV": -3.06, "lower_mark_eV": -6.6, "upper_mark_eV": -1.2}}, "states_at_the_fermi_level_per_eV_per_atom": 0.47, "mean_states_per_eV_per_atom_in_ranges_from_the_fermi_level": {"−1.5 to 0 eV": 0.45, "−0.3 to 0 eV": 0.45, "0 to 0.3 eV": 0.49, "0 to 1.5 eV": 0.49}, "shares_at_the_fermi_level_percent": {"Sc 3d": 75, "Ge 4p": 20, "the rest": 4}, "states_at_the_fermi_level_per_eV_per_atom_of_its_element": {"Sc 3d": 0.71, "Ge 4s": 0.005, "Ge 4p": 0.19}}, "structure": {"cell": {"a": 4.013, "b": 10.085, "c": 3.767}, "sites": [["Sc", "4c", 0, 0.1364, 0.25], ["Ge", "4c", 0, 0.4102, 0.25]], "relaxed_in": "r²SCAN", "starting_structure": "a calculated one from the Materials Project"}, "ground_state": {"method": "r²SCAN", "program": "our DFT code", "energy_above_hull_meV_per_atom": 0, "magnetic_order": "none"}, "notes_on_the_results": {"notes": ["Within 1.5 eV of the Fermi level the density of states, per eV and atom and averaged over about 0.1 eV, is highest (0.67) at −0.70 eV. Within 1.5 eV of the Fermi level it is lowest (0.24) at −1.40 eV."]}, "run_times": {"this_property": ["Our DFT code, r²SCAN single point with density of states (4 atoms, 10×10×10 k-mesh, 5,508-point k-mesh for the density of states): 8 s on 16 vCPUs (AMD EPYC)."]}}